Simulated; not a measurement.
{"formula": "Ga8SbAs7", "space_group": "F-43m", "property": "point defect", "of": {"defect": "As on Ga's site", "site": ["Ga", "16e", 0.1295, 0.1295, 0.1295]}, "method": {"name": "r²SCAN supercell at one k-point, searched from several starting structures in PBEsol, corrected for its size, and set against HSE06's band edges, with the energies of the states that are stable or nearly so from a larger supercell of 128 atoms", "program": "VASP 6.6.1, with our DFT code for the band edges and the permittivity, and pydefect 0.10.1 for the correction", "known_error": "This sort of defect wasn't checked systematically, but donors' levels deeper than 0.1 eV were 0.4 eV from measured ones on average, and anion vacancies' 0.6 eV; formation energies were 0.5 eV off for Schottky and Frenkel pairs, nearly all in halides, and a like calculation of neutral oxygen vacancies was 0.8 eV off; those tests had no larger supercell."}, "notes": ["Only the nearest neighbours are listed, so longer bonds may be left out. An element's sites are numbered in the order in which the structure lists them.", "The remaining notes are on the crystal's structure and ground state.", "With spin–orbit coupling a gap in r²SCAN is usually too narrow, so it needn't be nearer the real one than the gap without."], "caution": "Some of these results are doubtful; see the notes after them.", "values": {"host_band_gap_eV": 0.91, "stable_charges": [2, 1, 0], "further_charges_may_be_stable": true, "transition_levels": [{"charges": "+2/+1", "above_valence_band_eV": 0.19, "below_conduction_band_eV": 0.72}, {"charges": "+1/0", "above_valence_band_eV": 0.56, "below_conduction_band_eV": 0.35}], "formation_energy_with_fermi_level_at_valence_band_top_eV": {"+2": 1.3, "+1": 1.49, "0": 2.05}, "formation_energy_with_fermi_level_in_mid_gap_eV": 1.95, "growth_for_these_energies": {"favours_the_defect": "most", "chemical_potentials_from_elements_at_0_K_eV": {"As": -0.44, "Ga": -0.47}, "in_equilibrium_with": ["the phases into which the crystal would decompose, in its place", "elemental Sb", "solid GaAs from the Materials Project"]}, "opposite_growth": {"chemical_potentials_from_elements_at_0_K_eV": {"As": -0.91, "Ga": 0.0}, "in_equilibrium_with": ["the phases into which the crystal would decompose, in its place", "elemental Ga", "solid GaSb from the Materials Project"], "adds_to_formation_energy_eV": 0.94}, "unpaired_electrons": {"+2": 0, "+1": 1, "0": 0}, "capture_of_a_carrier": {"charge_before": 0, "captures": "hole", "zero_phonon_line_eV": 0.56, "relaxation_energy_eV": 0.12, "mean_phonon_energy_meV": 23, "huang_rhys_factor": 5.4, "classical_barrier_to_nonradiative_capture_eV": 0.39, "emission_peak_if_radiative_eV": 0.44, "emission_width_at_300_K_eV": 0.19}}, "structure": {"cell": {"a": 11.455}, "sites": [["Ga", "16e", 0.1295, 0.1295, 0.1295], ["Ga", "16e", 0.6247, 0.6247, 0.6247], ["Sb", "4a", 0, 0, 0], ["As", "4b", 0.5, 0.5, 0.5], ["As", "24g", 0.0001, 0.25, 0.25]], "relaxed_in": "r²SCAN", "starting_structure": "an ordered model of a disordered alloy, made by putting other elements into a structure from the Materials Project or the Crystallography Open Database and relaxing it with the learned potential PET-OMat"}, "ground_state": {"method": "r²SCAN", "program": "our DFT code", "energy_above_hull_meV_per_atom": 18, "magnetic_order": "none"}, "notes_on_the_results": {"notes": ["Charges from +2 to 0 were calculated, in a supercell of 64 atoms whose images lie 11.5 Å apart. There, at one mean-value k-point, away from Γ, VASP relaxed 17 defect structures with PBEsol, and then, with r²SCAN, the best at each charge that the defect held. A relaxation stops, often at its first step in the second functional, once it is predicted to gain under 4 meV more in the first or 8 meV in the second, and that gain is counted. One that runs out of steps may have up to 50 meV left. The size correction (after Kumagai and Oba) uses a static permittivity of 13.2, from our DFT code's perturbation theory with r²SCAN. That functional gives this crystal a direct gap of only 0.55 eV, so the permittivity is a rough one, from a coarse k-mesh that avoids the points of high symmetry. Each of two sites of Ga had its own search through the charges. The numbers here are for the site Ga1, on which the defect costs least in r²SCAN, to within 0.05 eV, at a charge of 0.", "Aligned by the mean electrostatic potential, HSE06's valence-band top lies 0.16 eV below r²SCAN's, and its conduction-band bottom 0.23 eV above r²SCAN's, whose gap is 0.53 eV with the supercell's settings. These values leave out spin–orbit coupling, which narrows the ground state's gap by 0.14 eV. Unless it is said below, a deep level stays put while those edges move, so its depth changes by that edge's shift.", "With r²SCAN, VASP also relaxed the states that are stable or nearly so in a larger supercell, of 128 atoms whose images lie 16.2 Å apart, and corrected them likewise. That changed their energies by −0.01 eV at +2, −0.04 eV at +1 and −0.08 eV at 0. The results include those changes, while the structures, the relaxation that follows a capture and any other state's energy are the first cell's. Counting from the valence-band top, the first cell alone gave (+2/+1) at 0.23 eV; (+1/0) at 0.60 eV.", "At a charge of +2, it has 3 As at 2.48 Å and 1 Sb at 2.63 Å, where Ga had 3 As at 2.45 Å and 1 Sb at 2.57 Å. At a charge of +1, with one unpaired electron and 64% of the atoms' spin on four As, it has 3 As at 2.51 to 2.55 Å and 1 Sb at 2.64 Å, where Ga had 3 As at 2.45 Å and 1 Sb at 2.57 Å. At a charge of 0, it has 3 As at 2.55 to 2.61 Å and 1 Sb at 2.65 Å, where Ga had 3 As at 2.45 Å and 1 Sb at 2.57 Å.", "These energies put the crystal 18 meV per atom above its competing phases of other formulas, which is within the functional's error, so it is taken as level with them, which narrows the chemical potentials' range or fixes them.", "At a charge of 0 the defect can capture a hole from the valence-band top, which frees 0.56 eV. The atoms then move, by 2.8 amu^½ Å in mass-weighted distance, and give 0.12 eV to phonons, so the emission peaks at 0.44 eV. By the forces that set off that motion, the phonons' mean energy is 23 meV, and so the Huang–Rhys factor is 5.4. That makes the band 0.12 eV wide at half its height in the cold, and 0.19 eV at 300 K. The two states' parabolas cross 0.39 eV up, which is the classical barrier to capture without light. Any error in HSE06's gap passes into these energies. Stiff modes rule the phonons' mean energy, so the Huang–Rhys factor is a lower bound. In our tests in GaN, this method's emission peaks were 0.15 to 0.9 eV too low.", "No run was made at a negative charge, since the search stops where PBEsol shows no level of the defect's own for more electrons, so such a state isn't ruled out. That near the valence-band top, and at so high a charge, (+2/+1) may not lie in the gap at all, given the error of the correction for the cell's size. Not every starting structure settled in the search for a distortion that traps an electron at a charge of +2, so a lower state at a charge of +1 may have been missed.", "The levels on the other site are only for information, and are from r²SCAN's energies in the first supercell, counted from HSE06's valence-band top. On Ga2 it costs 0.15 eV more in mid-gap, and has (+1/0) at 0.21 eV.", "The remaining notes are on the crystal's structure and ground state.", "Without spin–orbit coupling, a narrow gap in r²SCAN of a compound of Sb, Te, Hg or Tl can be too wide as well as too narrow."]}, "run_times": {"this_property": ["Our DFT code, r²SCAN single point (16 atoms, 3×3×3 k-mesh): 9 s on 4 vCPUs (Intel Xeon Platinum 8488C).", "Our DFT code, HSE06 single point (16 atoms, 4×4×4 k-mesh): 40 s on 16 vCPUs (AMD EPYC).", "Our DFT code, r²SCAN single point with band energies (16 atoms, 4×4×4 k-mesh, bands at 4 k-points): 15 s on 4 vCPUs (Intel Xeon 6975P-C).", "Our DFT code, r²SCAN DFPT permittivity and Born charges with their ground state (16 atoms, 3×3×3 k-mesh): 7.4 min on 4 vCPUs (Intel Xeon Platinum 8175M).", "Our DFT code, r²SCAN DFPT Γ-point phonons with their ground state (16 atoms, 3×3×3 k-mesh): 15 min on 16 vCPUs (AMD EPYC).", "pydefect, finite-size charge corrections, 15 runs: 2 to 4 s each on 4 vCPUs (AMD EPYC), summing to 34 s.", "Its runs, timed or not, include those on the perfect crystal, and any on an element, but not those behind its hull of competing phases."]}}